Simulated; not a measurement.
{"formula": "C10H19NO", "space_group": "P2_1", "property": "band gap under pressure", "method": {"name": "r²SCAN+rVV10, from cells of slightly less and more volume with the shape and atoms relaxed, at 0 K", "program": "dft", "known_error": "In our tests of r²SCAN on nine mostly stiff crystals without moments, the gap's dE/d ln V was on average 1.0 eV from the measured one and its dE/dP 7 meV per GPa, though a soft crystal's error per GPa can be many times that."}, "notes": ["Its molecules, chains or layers are only weakly bound to one another, so the modulus, and any slope per GPa, is rough.", "The remaining notes are on the crystal's structure and ground state.", "In a crystal of molecules, the gap in r²SCAN+rVV10 was typically 35 to 45% narrower than by G₀W₀ in our tests."], "caution": "Some of these results are doubtful; see the notes after them.", "values": {"gap_slope_with_pressure_meV_per_GPa": 37.4, "gap_slope_with_log_volume_eV": -0.43, "least_direct_gap_slope_with_log_volume_eV": -0.43, "hydrostatic_bulk_modulus_GPa": 11.4}, "structure": {"cell": {"a": 5.01, "b": 8.633, "c": 10.852, "beta": 98.52}, "sites": [["C", "2a", 0.0208, 0, 0.2575], ["C", "2a", 0.101, 0.8017, 0.4458], ["C", "2a", 0.1275, 0.5552, 0.314], ["C", "2a", 0.1685, 0.0134, 0.1438], ["C", "2a", 0.19, 0.8617, 0.0704], ["C", "2a", 0.2008, 0.9425, 0.3772], ["C", "2a", 0.2448, 0.6477, 0.4294], ["C", "2a", 0.2873, 0.7326, 0.1605], ["C", "2a", 0.2897, 0.4098, 0.2963], ["C", "2a", 0.3732, 0.8806, 0.9717], ["H", "2a", 0.0143, 0.3321, 0.9744], ["H", "2a", 0.0781, 0.0214, 0.6745], ["H", "2a", 0.059, 0.6145, 0.7243], ["H", "2a", 0.1036, 0.1897, 0.8239], ["H", "2a", 0.1173, 0.287, 0.5819], ["H", "2a", 0.0663, 0.0975, 0.0774], ["H", "2a", 0.156, 0.4251, 0.7648], ["H", "2a", 0.1305, 0.8271, 0.5456], ["H", "2a", 0.1965, 0.3449, 0.2147], ["H", "2a", 0.2296, 0.0394, 0.4426], ["H", "2a", 0.2354, 0.5733, 0.5103], ["H", "2a", 0.2991, 0.9717, 0.906], ["H", "2a", 0.2994, 0.3348, 0.3779], ["H", "2a", 0.3882, 0.7731, 0.92], ["H", "2a", 0.3727, 0.0584, 0.1735], ["H", "2a", 0.4029, 0.9165, 0.3558], ["H", "2a", 0.459, 0.6697, 0.4266], ["H", "2a", 0.4236, 0.4129, 0.985], ["H", "2a", 0.4945, 0.44, 0.2829], ["O", "2a", 0.4698, 0.2082, 0.804], ["N", "2a", 0.0893, 0.6533, 0.2028]], "relaxed_in": "r²SCAN+rVV10", "starting_structure": "a measured one from the Crystallography Open Database"}, "ground_state": {"method": "r²SCAN+rVV10", "program": "dft", "energy_above_hull_meV_per_atom": 74, "band_gap_eV": 5.19, "magnetic_order": "none"}, "notes_on_the_results": {"notes": ["With 2% less and more volume (steps of 0.02 in ln V), and the shape and atoms relaxed, the pressure changes by +0.25 and −0.20 GPa, which is a bulk modulus of 11.4 GPa. Each 1% of volume changes a by 0.12%, b by 0.30% and c by 0.51%, and the angles too.", "The r²SCAN+rVV10 gap changes by +9 meV when squeezed and by −8 meV when stretched, so dE/d ln V is −0.43 eV and dE/dP is 37.4 meV per GPa.", "The gap stays direct, so the least direct gap has nearly the same slope.", "A slope of under 1 eV in the volume is within the method's error, so even its sign is unsure.", "The remaining notes are on the crystal's structure and ground state.", "Its volume ends 9% smaller than in the measured structure from which it began. The calculation leaves out thermal and zero-point expansion."]}, "run_times": {"this_property": ["r²SCAN+rVV10 relaxation in a fixed cell, 9 runs (62 atoms, 90 k-points): from 38 s (1 step) to 2.6 min (8 steps) on 16 vCPUs, summing to 12 min.", "r²SCAN+rVV10 single point with band energies, 3 runs (62 atoms, 24 k-points, bands at 27 k-points): 22 to 40 s each on 16 vCPUs (Intel Xeon), summing to 91 s.", "Together these used 3.7 vCPU-hours."]}}